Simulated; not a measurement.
{"step": "Hf(NH2)Cp2* → HfCp2(NH)* + H*", "abbreviations": {"Cp": "cyclopentadienyl, C5H5"}, "face": "HfN(100)", "about": "Part of a network of reactions for the thermal atomic layer deposition of HfN on itself. The slab was cut from the crystal at rev-vdW-DF2's lattice (a = 4.529 Å), and is 6.9 Å thick, with its lowest 50% of atoms held and Hf and N outermost. In rev-vdW-DF2 it had the lowest surface energy of 6 endings with the film's own formula, of 6 low-index faces that aren't polar, each in its smallest cell. In rev-vdW-DF2's tests of this slab with Cl, CO and an adatom, a finer k-mesh than the energies' moved an energy of adsorption by up to 0.02 eV (1.1%), a wider cell (where the site was the same) by 0.01 eV (0.6%), and more held layers by 0.07 eV (3.0%), where the percentages are of those energies' mean size. Its low work function can bring the program's warning of density in the vacuum, but 7.5 Å more vacuum moved the energies of NH₃, NH₂ and Br by at most 0.001 eV (0.1% of their binding). Vibrations are taken on a rigid slab, so by the reduced mass the stretch of a bond to one of its N, other than H's, can be a quarter or more too low.", "method": "Plane-wave PAW DFT in our DFT code. rev-vdW-DF2 made the structures and vibrations, from starts that learned potentials proposed, and r²SCAN+rVV10, optB88-vdW and RPBE are single points on those structures. optB88-vdW is close kin to rev-vdW-DF2, so their agreement shows little, and RPBE has no dispersion, so it binds large fragments too weakly. A star marks what is adsorbed. Each fragment is alone in its cell on a clean face, where a film that grows is crowded and rough. Energies are electronic, with no zero-point energy unless they say so. The slab is Hf60N60, with its lowest 60 atoms held, in a cell of 1.54 nm² by 25 Å, with a dipole correction. Its k-mesh is 2×2 shifted for structures and 3×3 shifted for energies, which are extrapolated from a Gaussian smearing of 0.2 eV. Each energy had a search for lower electronic states. rev-vdW-DF2's also tested for a magnet, and the other methods have spin only where it found one. Wavenumbers are with the slab held still, so by the reduced mass the stretch of a bond to one of its atoms is too low, by up to about half where that atom is much the lighter. Reactants and products are each at their lowest found, and apart, from runs that aren't among those timed here. Atoms count as bonded within 1.22 times the sum of their covalent radii plus 0.1 Å, and hollows of different stacking aren't told apart.", "search": "The learned potential PET-MAD began 18 scans and 40 guesses with the bonds half made, and refined the lowest, which it also tried at 24 other places. Another learned potential climbed from 32 copies of the lowest tops. A second search began from a low pose of Hf(NH2)Cp2* that DFT had relaxed, and DFT also tried pulling that apart. DFT tried 4 of the lowest paths, and a lower one may exist. Moves between sites and conformers are taken to be faster than the step. One calculator jumped between all these structures, which is the likely cause of any warning on its trajectory's energy.", "known_errors": ["Against 15 barriers of small molecules on Ru, Rh, Ir and NiAl, derived from measurements (three are those of functionals that match molecular beams, one of them RPBE), the mean absolute error was 0.41 eV (46% of the mean size) in rev-vdW-DF2, 0.50 (55%) in r²SCAN+rVV10, 0.35 (39%) in optB88-vdW and 0.16 (18%) in RPBE. On average rev-vdW-DF2 put the 7 from the gas 0.56 eV (77%) too low, the 5 splittings on the surface 0.29 eV (31%) too low and the 3 recombinations 0.28 eV (22%) too high. In rev-vdW-DF2, 29 differences between them of over 0.2 eV (0.87 on average) were 58% off, and 86% had the right sign. So rev-vdW-DF2 missed our pass mark (0.2 eV and 25%, with differences under 50% off and 85% right in sign). RPBE met it. Trends between faces are barely tested. No measured case had a halogen, a precursor or a large ligand, or was on Mo or a silicide.", "In all 26 whole reactions that were checked against tabulated enthalpies (of metal halides, carbonyls and RuO₄), all four methods put the way from the gaseous precursor to the film too far uphill, by a mean 1.6 to 1.9 eV a molecule (47% to 57% of the mean size). Their spread doesn't show this error, and how it's shared among the steps is unknown.", "A random 162 steps were searched again on PET-MAD alone, about three times as hard and from another seed. In rev-vdW-DF2 its top was over 0.1 eV lower (about 14% of a typical barrier) in 24, and that much higher in 11. Only 10 of the lower ones were converged saddles that lead to the products, and those were at most 0.5 eV lower.", "As a test of the program alone, VASP made r²SCAN+rVV10 single points on the same structures for 1099 steps of smaller fragments without spin. Its barriers differed from our DFT code's by a mean 0.004 eV (0.6% of their mean size), and by at most 0.03."], "outcome": "The top is a saddle that was converged on DFT's forces, with a negative curvature along its mode. DFT relaxations from its two sides gave the structures before and after it. Those could stop at 0.05 eV/Å, so either may be a shelf and no true minimum.", "top_above_the_reactants_eV": {"rev-vdW-DF2": 1.07, "r²SCAN+rVV10": 1.12, "optB88-vdW": 1.07, "RPBE": 1.12, "range": "0.05 eV, 5% of their mean size (0.05 eV without RPBE)"}, "reaction_energy_eV": {"rev-vdW-DF2": -0.44, "r²SCAN+rVV10": -0.64, "optB88-vdW": -0.58, "RPBE": -0.61, "range": "0.20 eV, 35% of their mean size (0.20 eV without RPBE)", "signs": "agree"}, "rates": {"about": "By transition-state theory, at kT/h over the highest in free energy of the top and the two sides, with no tunnelling, diffusion or count of equivalent paths. Where two fragments meet, a constant is per site, and is to be multiplied by both coverages. The adsorbate's atoms vibrate harmonically on a rigid slab, with imaginary modes and those under 50 cm⁻¹ raised to that, which understates the entropy of what is loosely bound.", "°C": [200, 300, 400], "forward": {"rev-vdW-DF2_zero_point_change_to_the_top_eV": -0.16, "rev-vdW-DF2_prefactor_over_the_top_at_300_°C_per_s": "5.2e+12", "log10_rate_constant_per_s": {"rev-vdW-DF2": [3.0, 4.8, 6.0], "r²SCAN+rVV10": [2.4, 4.3, 5.6], "optB88-vdW": [3.0, 4.7, 6.0], "RPBE": [2.5, 4.3, 5.6], "range": [0.6, 0.5, 0.4], "range_without_RPBE": [0.6, 0.5, 0.4]}}, "backward": {"rev-vdW-DF2_zero_point_change_to_the_top_eV": -0.02, "rev-vdW-DF2_prefactor_over_the_top_at_300_°C_per_s": "5.6e+12", "log10_rate_constant_per_s": {"rev-vdW-DF2": [-3.1, -0.3, 1.6], "r²SCAN+rVV10": [-5.9, -2.6, -0.3], "optB88-vdW": [-4.6, -1.5, 0.6], "RPBE": [-5.5, -2.3, 0.0], "range": [2.8, 2.3, 1.9], "range_without_RPBE": [2.8, 2.3, 1.9]}}}, "in_rev-vdW-DF2": {"apart": {"Hf(NH2)Cp2*": "Hf to 4 Hf and 1 N; C to 1 Hf (×3); N to 1 Hf", "HfCp2(NH)*": "Hf to 4 Hf and 1 N; C to 1 Hf (×3); N to 1 Hf", "H*": "H to 1 Hf"}, "along_the_path": {"before": {"eV_against_the_top_on_the_structures_mesh": -1.07, "parting_N22–H24_Å": 1.03, "bonded": "Hf to 4 Hf and 1 N; C to 1 Hf (×3); N to 1 Hf"}, "top": {"eV_against_the_top_on_the_structures_mesh": 0.0, "parting_N22–H24_Å": 1.47, "bonded": "Hf to 4 Hf and 1 N; C to 1 Hf (×2); N to 1 Hf; H to 1 Hf"}, "after": {"eV_against_the_top_on_the_structures_mesh": -1.53, "parting_N22–H24_Å": 3.43, "bonded": "Hf to 4 Hf and 1 N; C to 1 Hf (×2); N to 1 Hf; H to 1 Hf"}}, "at_the_top": {"bonds_to_the_slab_Å": {"Hf1–N(s)": [2.21], "Hf1–Hf(s)": [3.02, 3.07, 3.36, 3.44], "C14–Hf(s)": [2.77], "C16–Hf(s)": [2.39], "N22–Hf(s)": [2.18], "H24–Hf(s)": [2.14]}, "own_bonds_Å": {"Hf1–C2": 2.51, "Hf1–C4": 2.51, "C2–C4": 1.43, "Hf1–C6": 2.47, "C4–C6": 1.42, "Hf1–C8": 2.47, "C6–C8": 1.43, "Hf1–C10": 2.5, "C2–C10": 1.42, "C8–C10": 1.44, "C12–C14": 1.41, "Hf1–C16": 2.49, "C14–C16": 1.49, "Hf1–H17": 2.08, "C16–H17": 1.17, "C16–C18": 1.48, "C12–C20": 1.42, "C18–C20": 1.41, "Hf1–N22": 2.06}, "bader_charge_e": -1.12, "bader_charges_e": {"Hf1": 1.74, "C2": -0.15, "C4": -0.15, "C6": -0.14, "C8": -0.25, "C10": -0.21, "C12": -0.12, "C14": -0.2, "C16": -0.43, "C18": -0.18, "C20": -0.12, "N22": -1.3}, "work_function_eV": {"clean": 2.87, "with_it": 2.84}, "d_band_centre_of_the_bonded_atoms_when_clean_eV": 1.44, "largest_move_of_a_slab_atom_Å": 0.22, "wavenumbers_cm-1": "1368i 41 69 78 85 89 93 134 161 164 194 213 232 270 275 293 296 386 525 563 567 588 593 600 676 689 731 738 748 758 758 788 797 798 804 817 831 855 856 896 911 956 974 1024 1029 1034 1046 1052 1088 1123 1164 1165 1217 1237 1316 1346 1358 1370 1391 1392 1403 2209 3018 3056 3061 3063 3083 3098 3123 3133 3145 3417", "structure_Å": "Hf1 0.00 0.00 2.20; C2 1.31 -1.20 3.96; H3 2.28 -0.82 4.27; C4 0.05 -0.86 4.55; H5 -0.10 -0.17 5.37; C6 -0.96 -1.56 3.85; H7 -2.03 -1.53 4.07; C8 -0.34 -2.36 2.84; H9 -0.82 -3.19 2.31; C10 1.08 -2.13 2.92; H11 1.85 -2.71 2.40; C12 1.92 4.37 2.58; H13 1.82 5.44 2.76; C14 0.84 3.48 2.37; H15 -0.21 3.70 2.56; C16 1.36 2.08 2.35; H17 0.93 1.50 3.28; C18 2.83 2.26 2.43; H19 3.52 1.44 2.62; C20 3.13 3.63 2.61; H21 4.12 4.04 2.81; N22 -1.78 1.04 2.23; H23 -2.53 1.03 2.93; H24 -2.16 2.34 1.67; Hf(s) -2.00 0.94 0.07; Hf(s) 1.19 1.70 0.00; Hf(s) -1.21 -2.28 -0.09; Hf(s) 1.97 -1.49 -0.09; N(s) -0.03 -0.28 0.00; Hf(s) 0.41 4.74 -0.06"}}, "notes": ["Whatever has over nine atoms other than H is in a wider cell than the rest. Each energy is taken against its own cell's clean slab."], "doubts": ["Some of these results are doubtful; see the notes after them."], "notes_on_the_results": {"doubts": ["HfCp2(NH)* has a ring that lies on the slab, and holds its Hf by only one carbon, so it's well on the way to splitting."]}, "run_times": ["a search for a fragment's poses with the learned potential PET-MAD (144 atoms): 2,403 s on 16 vCPUs (Intel Xeon).", "a search for a step's saddles with the learned potential PET-MAD, 2 runs (144 atoms): 1,152 to 1,475 s each on 16 vCPUs (AMD EPYC, Intel Xeon).", "rev-vdW-DF2 search for a saddle and its ends in our DFT code, with the learned potential PET-MAD choosing the steps, 3 runs (144 atoms): 1,044 to 3,352 s each on 16 vCPUs (AMD EPYC, Intel Xeon).", "rev-vdW-DF2 relaxation of a slab in our DFT code (120 atoms): 125 s on 16 vCPUs (AMD EPYC).", "a run of our DFT code that needed more memory, 6 runs (120 to 144 atoms): 480 to 8,546 s each on 16 vCPUs (Intel Xeon).", "rev-vdW-DF2 single point on a slab in our DFT code, with a search for lower electronic states, 2 runs (120 to 144 atoms): 485 to 928 s each on 32 vCPUs (AMD EPYC).", "r²SCAN+rVV10 single point on a slab in our DFT code, with a search for lower electronic states, 2 runs (120 to 144 atoms): 899 to 977 s each on 16 vCPUs (Intel Xeon).", "optB88-vdW single point on a slab in our DFT code, with a search for lower electronic states, 2 runs (120 to 144 atoms): 219 to 278 s each on 16 vCPUs (AMD EPYC, Intel Xeon).", "RPBE single point on a slab in our DFT code, with a search for lower electronic states, 2 runs (120 to 144 atoms): 162 to 218 s each on 16 vCPUs (AMD EPYC).", "rev-vdW-DF2 single point on a slab in our DFT code, with a search for lower electronic states (120 atoms): 70 s on 16 vCPUs (AMD EPYC).", "searches for saddles and their ends with a learned potential, and not DFT (144 atoms): 19 s on one shared H100.", "rev-vdW-DF2 search for a saddle and its ends in our DFT code, with the learned potential PET-MAD choosing the steps (144 atoms): 3,295 s on 32 vCPUs (AMD EPYC).", "rev-vdW-DF2 force constants of an adsorbate by finite differences in our DFT code, 4 runs (144 atoms): 1,337 to 1,950 s each on 32 vCPUs (AMD EPYC, Intel Xeon)."]}